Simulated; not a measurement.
{"formula": "LaPd4Ga2Al", "space_group": "R-3m", "property": "plasma frequency and Fermi velocity", "method": {"name": "r²SCAN", "program": "The DFT code and BoltzTraP2 26.3.1", "known_error": "In our tests on 28 metals, its plasma frequencies missed the measured ones by 13% in the median and were mostly too high, most of all in the magnets Fe and FeSn, at 1.7 and 2.6 times the measured."}, "notes": ["BoltzTraP2 interpolated the bands from 1008 irreducible k-points. The sums over the Fermi surface are at 300 K, without spin–orbit coupling. The plasma frequency is Drude's, unscreened. All electrons are taken to have one mean free path λ, which isn't calculated. Correlations that make electrons heavier are left out."], "values": {"plasma_frequency_eV": 5.3, "rms_fermi_velocity_1e5_m_per_s": 6.21, "resistivity_times_mean_free_path_1e-16_ohm_m2": 11.7, "lowest_plasma_frequency_eV": 3.75, "highest_plasma_frequency_eV": 5.92, "resistivity_times_mean_free_path_along_best_axis_1e-16_ohm_m2": 9.33, "resistivity_times_mean_free_path_along_worst_axis_1e-16_ohm_m2": 23.9}, "structure": {"cell": {"a": 4.302, "c": 26.456}, "sites": [["La", "3a", 0, 0, 0], ["Pd", "6c", 0, 0, 0.1367], ["Pd", "6c", 0, 0, 0.4061], ["Ga", "6c", 0, 0, 0.2397], ["Al", "3b", 0, 0, 0.5]], "relaxed_in": "r²SCAN", "starting_structure": "a calculated one from the Alexandria database"}, "ground_state": {"method": "r²SCAN", "program": "dft", "energy_above_hull_meV_per_atom": 61, "magnetic_order": "none"}, "notes_on_the_results": {"notes": ["The plasma frequency is 5.92 eV in the ab plane and 3.75 along c, with a root mean square of 5.30. On their own k-mesh, these sums have 0.49 states per eV and atom at the Fermi level.", "The resistivity times λ is 9.33 × 10⁻¹⁶ Ω m² in the ab plane and 23.9 along c, with a harmonic mean of 11.7."]}, "run_times": {"this_property": ["r²SCAN single point with band energies, 2 runs (8 atoms, 392 k-points): 17 s (bands at 66 k-points) and 24 s (bands at 144 k-points) on 4 vCPUs (Intel Xeon).", "r²SCAN single point with band energies, 5 runs (8 atoms, 392 k-points): from 11 s (bands at 438 k-points) to 21 s (bands at 1,008 k-points) on 16 vCPUs (AMD EPYC), summing to 80 s.", "BoltzTraP2, band interpolation and Boltzmann transport, 4 runs (8 atoms, 6 bands): from 11 s (144 irreducible k-points) to 18 s (1,008 irreducible k-points) on 4 vCPUs (Intel Xeon), summing to 59 s.", "Together these used 28 vCPU-minutes."]}}